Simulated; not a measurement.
{"material": "amorphous Ti₀.₆Si₀.₄O₂ on InGaAs₂", "family": "amorphous insulators on silicon, germanium and other cubic channels", "design": {"channel": "InGaAs2", "host": "Ti", "guest": "Si", "share": 0.4, "nitrogen": 0}, "what": "one periodic stack of amorphous Ti₀.₆Si₀.₄O₂ and InGaAs₂(001), with two interfaces", "formula": "Ga24In24Ti30As40O112Si20", "method": "A stack is periodic, with two abrupt interfaces on InGaAs₂(001), and has no native oxide, interlayer, hydrogen or fixed charge. Both of the channel's faces end in Ga and In. The insulator has just enough extra anions to take the electrons of the faces' cut bonds. The channel is an unstrained, ordered cell of eight atoms, and not a random alloy. The insulator was melted and quenched between the faces by the learned potential PET-MAD, with every mass set to 25 u, under restraints that keep the channel whole, its back bonds free of anions, the anions apart and the film unpolarised. Then r²SCAN relaxed it for up to about eight steps at one k-point, with the channel's inner planes held, and lined up the two sides by the potentials at their atoms. The insulator's edges are medians over 6 cells of the glass alone, which PET-MAD quenched and r²SCAN relaxed. They are from PBE0 with 1/ε∞ of exact exchange, in one snapshot of PET-MAD's zero-point and 300 K vibrations. The channel's edges are HSE06's at r²SCAN's lattice, with the valence edge raised as spin–orbit coupling raises r²SCAN's. The code is our DFT code, but for the channel's lattice and spin–orbit shift and the glass's ε∞, which are VASP's.", "check_against_measurements": {"summary": "This method failed its check, against internal photoemission from one group on 12 channels and photoemission from seven groups on silicon. Between channels, a change in the insulator's conduction edge over the channel's valence edge was 0.68 eV off (root mean square), where 0.5 was allowed and predicting no change gives 0.70. A change of insulator was 0.69 eV off for electrons, against 0.64, and 0.87 for holes, against 0.92. Without silica, both were about twice as far off as predicting no change. Against internal photoemission, the conduction edges of insulators other than silica lay 0.5 eV too low on silicon, on average, and 0.5 eV too high on germanium. Barriers for holes were 0.7 eV too high on average, and Al₂O₃'s and HfO₂'s on silicon 0.9 to 2.3 eV too high. Nine of the alloy channels weren't compared, SiGe among them. The channel's gap, which the barrier for electrons subtracts, is unchecked, as are the density, the permittivity and the bonds.", "properties": {}}, "caveats": ["The potential feels no long-range field, and it sets where the ions near the interface end up, and so the interface's dipole. Melting eight pairs again in r²SCAN moved their mean barriers by up to 0.7 eV, and the standard errors leave that out.", "A stack has a gap if r²SCAN gives it over 0.3 eV at its one k-point. The others are averaged in, and the mean is unsound if they are the majority.", "By our own rule, a cell is partly crystallised if its cations' strongest Bragg peak is over half a perfect crystal's. Glassy ones have 0.15 to 0.4 of it, and some lie between.", "The hybrid's gaps of these glasses can miss those of real films by about 2 eV either way. Silica's is 9.9 eV against a measured 8.9 (Afanas'ev and Stesmans, 2000)."], "this_stack": {"electron_barrier_ev": 1.697, "hole_barrier_ev": 3.901, "r2scan_gap_at_one_k_point_ev": 1.052}, "mean_of_all_stacks": {"electron_barrier_ev": 2.17, "hole_barrier_ev": 3.428, "percent_with_a_gap": 100.0}, "partly_crystallised": false, "strongest_bragg_peak_of_the_cations": 0.218, "mean_atom_of_the_channel_faces": {"bonds_to_insulator_anions": 2.125, "bonds_to_insulator_cations": 0.312, "bonds_along_the_face": 0.0, "share_with_under_four_bonds": 0.0}, "largest_force_left_ev_angstrom": 0.315, "quench_ps": 13.8, "structure_from_learned_potential": {"lattice_angstrom": [[11.782, 0.0, 0.0], [0.0, 11.782, 0.0], [0.0, 0.0, 34.151]], "sites_fractional": [["Ga", 0.0076, 0.9966, 0.433], ["In", 0.2634, 0.2703, 0.4297], ["Ga", 0.9703, 0.4743, 0.4364], ["In", 0.2933, 0.7875, 0.4365], ["Ga", 0.5038, 0.0008, 0.4243], ["In", 0.7248, 0.2197, 0.4274], ["Ga", 0.5191, 0.4738, 0.4258], ["In", 0.7859, 0.8007, 0.4354], ["As", 0.105, 0.3752, 0.389], ["As", 0.3772, 0.1251, 0.3843], ["As", 0.1278, 0.8703, 0.3916], ["As", 0.3937, 0.6226, 0.3936], ["As", 0.6225, 0.3601, 0.3788], ["As", 0.8903, 0.1218, 0.3895], ["As", 0.6251, 0.8744, 0.3858], ["As", 0.8847, 0.6313, 0.3952], ["Ga", 0.9987, 0.2502, 0.345], ["In", 0.2454, 0.9963, 0.3437], ["Ga", 0.0033, 0.7446, 0.3482], ["In", 0.2491, 0.5032, 0.3476], ["Ga", 0.4947, 0.244, 0.3416], ["In", 0.754, 0.0037, 0.3441], ["Ga", 0.5024, 0.7467, 0.346], ["In", 0.7572, 0.5077, 0.3461], ["As", 0.1151, 0.125, 0.3019], ["As", 0.385, 0.375, 0.3019], ["As", 0.1151, 0.625, 0.3019], ["As", 0.385, 0.875, 0.3019], ["As", 0.6151, 0.125, 0.3019], ["As", 0.885, 0.375, 0.3019], ["As", 0.6151, 0.625, 0.3019], ["As", 0.885, 0.875, 0.3019], ["Ga", 0.0, 0.0, 0.2587], ["In", 0.25, 0.25, 0.2587], ["Ga", 0.0, 0.5, 0.2587], ["In", 0.25, 0.75, 0.2587], ["Ga", 0.5, 0.0, 0.2587], ["In", 0.75, 0.25, 0.2587], ["Ga", 0.5, 0.5, 0.2587], ["In", 0.75, 0.75, 0.2587], ["As", 0.1151, 0.375, 0.2156], ["As", 0.385, 0.125, 0.2156], ["As", 0.1151, 0.875, 0.2156], ["As", 0.385, 0.625, 0.2156], ["As", 0.6151, 0.375, 0.2156], ["As", 0.885, 0.125, 0.2156], ["As", 0.6151, 0.875, 0.2156], ["As", 0.885, 0.625, 0.2156], ["Ga", 0.0, 0.25, 0.1725], ["In", 0.25, 0.0, 0.1725], ["Ga", 0.0, 0.75, 0.1725], ["In", 0.25, 0.5, 0.1725], ["Ga", 0.5, 0.25, 0.1725], ["In", 0.75, 0.0, 0.1725], ["Ga", 0.5, 0.75, 0.1725], ["In", 0.75, 0.5, 0.1725], ["As", 0.1151, 0.125, 0.1294], ["As", 0.385, 0.375, 0.1294], ["As", 0.1151, 0.625, 0.1294], ["As", 0.385, 0.875, 0.1294], ["As", 0.6151, 0.125, 0.1294], ["As", 0.885, 0.375, 0.1294], ["As", 0.6151, 0.625, 0.1294], ["As", 0.885, 0.875, 0.1294], ["Ga", 0.9976, 0.002, 0.0845], ["In", 0.2574, 0.2422, 0.0859], ["Ga", 0.0032, 0.5008, 0.0879], ["In", 0.2479, 0.7522, 0.0852], ["Ga", 0.4998, 0.9979, 0.0861], ["In", 0.7513, 0.2485, 0.0859], ["Ga", 0.4975, 0.5041, 0.0896], ["In", 0.7491, 0.7518, 0.0851], ["As", 0.1329, 0.3875, 0.0463], ["As", 0.3806, 0.1083, 0.0412], ["As", 0.1116, 0.8739, 0.0409], ["As", 0.3897, 0.6257, 0.045], ["As", 0.6067, 0.3771, 0.0498], ["As", 0.8879, 0.1326, 0.0406], ["As", 0.6197, 0.8855, 0.0415], ["As", 0.8827, 0.6129, 0.0449], ["Ga", 0.0332, 0.2523, 0.0067], ["In", 0.2334, 0.0012, 0.9935], ["Ga", 0.9674, 0.7634, 0.0051], ["In", 0.2941, 0.4697, 0.0007], ["Ga", 0.4986, 0.2469, 0.0074], ["In", 0.7497, 0.0128, 0.9944], ["Ga", 0.5262, 0.7306, 0.0045], ["In", 0.7477, 0.4829, 0.0044], ["Si", 0.5895, 0.8435, 0.5872], ["O", 0.9165, 0.0404, 0.7773], ["Ti", 0.4368, 0.6164, 0.6042], ["Ti", 0.9831, 0.3836, 0.7775], ["O", 0.172, 0.8381, 0.8864], ["Si", 0.8095, 0.0953, 0.9078], ["O", 0.4616, 0.668, 0.4999], ["O", 0.3971, 0.4853, 0.575], ["Ti", 0.5332, 0.808, 0.4974], ["Ti", 0.5819, 0.8391, 0.6788], ["O", 0.3713, 0.3861, 0.8925], ["Si", 0.2296, 0.501, 0.7811], ["Ti", 0.7342, 0.23, 0.8434], ["O", 0.5353, 0.8824, 0.5453], ["Si", 0.2152, 0.1409, 0.8513], ["O", 0.9877, 0.422, 0.8278], ["O", 0.5109, 0.5355, 0.6405], ["O", 0.8872, 0.4887, 0.7563], ["O", 0.5426, 0.8903, 0.63], ["O", 0.1401, 0.4451, 0.546], ["Ti", 0.9968, 0.1886, 0.6933], ["O", 0.7016, 0.3796, 0.8575], ["O", 0.0396, 0.312, 0.9574], ["O", 0.1379, 0.2725, 0.6896], ["Ti", 0.2355, 0.8408, 0.5461], ["O", 0.2373, 0.4738, 0.8268], ["Si", 0.0208, 0.8189, 0.6093], ["O", 0.5586, 0.708, 0.5893], ["Ti", 0.6501, 0.6654, 0.7868], ["Si", 0.4844, 0.8814, 0.7669], ["O", 0.7052, 0.6133, 0.8322], ["O", 0.633, 0.516, 0.4593], ["O", 0.9466, 0.1954, 0.6433], ["O", 0.8529, 0.8645, 0.9883], ["O", 0.3736, 0.5473, 0.9537], ["O", 0.2119, 0.5413, 0.6891], ["O", 0.9383, 0.707, 0.608], ["O", 0.8145, 0.1009, 0.8605], ["O", 0.209, 0.1433, 0.5483], ["O", 0.1011, 0.8296, 0.6478], ["Ti", 0.9006, 0.5704, 0.625], ["Si", 0.297, 0.6503, 0.6845], ["O", 0.5234, 0.7606, 0.9517], ["Si", 0.8622, 0.4881, 0.7096], ["O", 0.6094, 0.1677, 0.823], ["O", 0.3187, 0.6941, 0.5589], ["O", 0.9225, 0.1408, 0.9279], ["O", 0.2516, 0.7422, 0.4941], ["O", 0.2342, 0.7615, 0.706], ["Ti", 0.2912, 0.0916, 0.587], ["O", 0.5873, 0.566, 0.9087], ["Si", 0.6882, 0.2753, 0.9525], ["Ti", 0.7485, 0.4199, 0.5771], ["Ti", 0.5128, 0.2518, 0.7016], ["O", 0.2009, 0.315, 0.4851], ["Si", 0.4547, 0.5171, 0.7371], ["O", 0.099, 0.8249, 0.5703], ["O", 0.6559, 0.3002, 0.4778], ["O", 0.861, 0.0844, 0.5781], ["O", 0.0721, 0.504, 0.475], ["O", 0.7135, 0.0925, 0.7589], ["O", 0.7479, 0.5115, 0.6248], ["O", 0.0461, 0.5134, 0.6339], ["O", 0.5106, 0.011, 0.7783], ["O", 0.7337, 0.4535, 0.702], ["O", 0.0483, 0.0438, 0.6954], ["O", 0.7683, 0.9836, 0.932], ["Ti", 0.0634, 0.4056, 0.5874], ["Si", 0.8505, 0.1565, 0.7624], ["Si", 0.6196, 0.6706, 0.9388], ["O", 0.1115, 0.0252, 0.9218], ["Ti", 0.2152, 0.0985, 0.4959], ["Ti", 0.4557, 0.3447, 0.5755], ["O", 0.6698, 0.7904, 0.4811], ["O", 0.2891, 0.5214, 0.4989], ["O", 0.7447, 0.4567, 0.5251], ["O", 0.3552, 0.142, 0.4752], ["O", 0.862, 0.5191, 0.8922], ["Si", 0.3322, 0.6436, 0.5141], ["O", 0.6044, 0.3011, 0.6596], ["O", 0.5719, 0.7976, 0.7895], ["O", 0.1239, 0.4474, 0.8937], ["O", 0.5107, 0.4229, 0.7085], ["Ti", 0.0685, 0.8898, 0.6959], ["O", 0.2107, 0.1034, 0.6321], ["O", 0.0403, 0.8607, 0.8246], ["Si", 0.8122, 0.9805, 0.605], ["O", 0.1849, 0.3676, 0.628], ["O", 0.3475, 0.4644, 0.7601], ["O", 0.3125, 0.9398, 0.5775], ["O", 0.3551, 0.8461, 0.7794], ["O", 0.7175, 0.2026, 0.9126], ["O", 0.941, 0.851, 0.8911], ["Ti", 0.232, 0.7803, 0.7592], ["Ti", 0.7177, 0.5214, 0.8751], ["O", 0.798, 0.2847, 0.5921], ["O", 0.1072, 0.0964, 0.4581], ["O", 0.4431, 0.886, 0.4582], ["O", 0.8169, 0.2502, 0.7972], ["O", 0.9291, 0.9176, 0.6157], ["O", 0.4033, 0.3393, 0.9772], ["Ti", 0.1137, 0.4307, 0.6749], ["O", 0.2857, 0.2449, 0.833], ["Ti", 0.2579, 0.2383, 0.6507], ["O", 0.4691, 0.2728, 0.5289], ["Ti", 0.0078, 0.5167, 0.871], ["Si", 0.5887, 0.1243, 0.7784], ["O", 0.4342, 0.3485, 0.4475], ["O", 0.5991, 0.3795, 0.5859], ["O", 0.8799, 0.6097, 0.685], ["Ti", 0.7976, 0.7477, 0.7047], ["O", 0.7222, 0.8903, 0.5866], ["Si", 0.9053, 0.202, 0.5976], ["O", 0.9766, 0.2377, 0.7524], ["O", 0.3704, 0.2293, 0.6047], ["O", 0.1228, 0.4345, 0.7606], ["Ti", 0.7201, 0.0592, 0.6948], ["Ti", 0.4915, 0.2338, 0.4785], ["O", 0.5962, 0.369, 0.9412], ["Si", 0.1729, 0.4428, 0.4992], ["O", 0.0437, 0.6649, 0.8615], ["O", 0.5312, 0.2268, 0.7542], ["O", 0.7928, 0.3406, 0.9731], ["O", 0.3348, 0.6787, 0.6406], ["O", 0.1316, 0.1418, 0.9851], ["O", 0.0131, 0.2639, 0.5766], ["O", 0.2093, 0.6391, 0.7766], ["O", 0.3017, 0.9351, 0.9438], ["O", 0.4066, 0.6259, 0.7124], ["O", 0.9334, 0.8333, 0.7042], ["O", 0.2204, 0.9498, 0.507], ["Ti", 0.2408, 0.3687, 0.866], ["O", 0.5792, 0.1162, 0.4511], ["O", 0.9646, 0.7156, 0.9536], ["Ti", 0.4556, 0.4382, 0.9324], ["O", 0.9607, 0.4037, 0.6919], ["O", 0.9159, 0.4766, 0.5808], ["O", 0.3677, 0.2348, 0.687], ["O", 0.628, 0.1801, 0.9821], ["O", 0.1299, 0.0871, 0.8181], ["O", 0.1223, 0.8955, 0.7524], ["O", 0.8999, 0.9138, 0.4564], ["O", 0.7348, 0.7234, 0.9203], ["O", 0.8405, 0.1581, 0.712], ["O", 0.8367, 0.4054, 0.4544], ["Si", 0.0504, 0.8008, 0.868], ["Si", 0.719, 0.4267, 0.4798], ["Ti", 0.6251, 0.4489, 0.6624], ["O", 0.1495, 0.222, 0.8847], ["O", 0.7602, 0.0401, 0.6438], ["Ti", 0.0701, 0.179, 0.9321], ["O", 0.6435, 0.617, 0.9834], ["O", 0.7669, 0.7027, 0.7523], ["O", 0.7132, 0.8994, 0.7022], ["O", 0.2792, 0.0352, 0.8723], ["Si", 0.2197, 0.955, 0.9067], ["O", 0.4866, 0.8619, 0.7195], ["Ti", 0.8592, 0.8118, 0.9342], ["O", 0.5794, 0.1033, 0.6925], ["O", 0.5511, 0.5655, 0.7665], ["O", 0.6621, 0.7099, 0.6777], ["Ti", 0.0477, 0.9812, 0.7937]]}, "structure_after_r2scan": {"lattice_angstrom": [[11.782, 0.0, 0.0], [0.0, 11.782, 0.0], [0.0, 0.0, 34.151]], "sites_fractional": [["Ga", 0.0078, 0.0013, 0.4314], ["In", 0.2712, 0.2787, 0.4304], ["Ga", 0.9754, 0.4782, 0.4338], ["In", 0.2934, 0.7949, 0.4345], ["Ga", 0.5058, 0.0107, 0.4242], ["In", 0.7232, 0.2233, 0.4276], ["Ga", 0.5174, 0.4774, 0.4253], ["In", 0.7877, 0.8063, 0.4349], ["As", 0.1101, 0.377, 0.3884], ["As", 0.3774, 0.1308, 0.3851], ["As", 0.1263, 0.8726, 0.3906], ["As", 0.3944, 0.6274, 0.3933], ["As", 0.6211, 0.3617, 0.3787], ["As", 0.891, 0.1294, 0.3896], ["As", 0.6269, 0.8806, 0.386], ["As", 0.8868, 0.6365, 0.3946], ["Ga", 0.0016, 0.2529, 0.3445], ["In", 0.2473, 0.9989, 0.344], ["Ga", 0.0036, 0.747, 0.3471], ["In", 0.2519, 0.5065, 0.3474], ["Ga", 0.4958, 0.2453, 0.3413], ["In", 0.7575, 0.0075, 0.344], ["Ga", 0.505, 0.7504, 0.346], ["In", 0.7585, 0.5095, 0.3466], ["As", 0.1151, 0.125, 0.3019], ["As", 0.385, 0.375, 0.3019], ["As", 0.1151, 0.625, 0.3019], ["As", 0.385, 0.875, 0.3019], ["As", 0.6151, 0.125, 0.3019], ["As", 0.885, 0.375, 0.3019], ["As", 0.6151, 0.625, 0.3019], ["As", 0.885, 0.875, 0.3019], ["Ga", 0.0, 0.0, 0.2587], ["In", 0.25, 0.25, 0.2587], ["Ga", 0.0, 0.5, 0.2587], ["In", 0.25, 0.75, 0.2587], ["Ga", 0.5, 0.0, 0.2587], ["In", 0.75, 0.25, 0.2587], ["Ga", 0.5, 0.5, 0.2587], ["In", 0.75, 0.75, 0.2587], ["As", 0.1151, 0.375, 0.2156], ["As", 0.385, 0.125, 0.2156], ["As", 0.1151, 0.875, 0.2156], ["As", 0.385, 0.625, 0.2156], ["As", 0.6151, 0.375, 0.2156], ["As", 0.885, 0.125, 0.2156], ["As", 0.6151, 0.875, 0.2156], ["As", 0.885, 0.625, 0.2156], ["Ga", 0.0, 0.25, 0.1725], ["In", 0.25, 0.0, 0.1725], ["Ga", 0.0, 0.75, 0.1725], ["In", 0.25, 0.5, 0.1725], ["Ga", 0.5, 0.25, 0.1725], ["In", 0.75, 0.0, 0.1725], ["Ga", 0.5, 0.75, 0.1725], ["In", 0.75, 0.5, 0.1725], ["As", 0.1151, 0.125, 0.1294], ["As", 0.385, 0.375, 0.1294], ["As", 0.1151, 0.625, 0.1294], ["As", 0.385, 0.875, 0.1294], ["As", 0.6151, 0.125, 0.1294], ["As", 0.885, 0.375, 0.1294], ["As", 0.6151, 0.625, 0.1294], ["As", 0.885, 0.875, 0.1294], ["Ga", 0.9963, 0.003, 0.0843], ["In", 0.2565, 0.2425, 0.0862], ["Ga", 0.0, 0.5023, 0.0878], ["In", 0.2466, 0.754, 0.0856], ["Ga", 0.5001, 0.9957, 0.0862], ["In", 0.7507, 0.2493, 0.0862], ["Ga", 0.4987, 0.5032, 0.0891], ["In", 0.7489, 0.7511, 0.0845], ["As", 0.1274, 0.3857, 0.0465], ["As", 0.3749, 0.1014, 0.0421], ["As", 0.111, 0.8748, 0.041], ["As", 0.3907, 0.6286, 0.045], ["As", 0.6048, 0.375, 0.0484], ["As", 0.8846, 0.1328, 0.0399], ["As", 0.6162, 0.8819, 0.0402], ["As", 0.8806, 0.6117, 0.0429], ["Ga", 0.0326, 0.2492, 0.0062], ["In", 0.2282, 0.9997, 0.9914], ["Ga", 0.9676, 0.7658, 0.0049], ["In", 0.286, 0.4763, 0.004], ["Ga", 0.4929, 0.2392, 0.0098], ["In", 0.745, 0.012, 0.9943], ["Ga", 0.5239, 0.7278, 0.002], ["In", 0.7436, 0.4816, 0.002], ["Si", 0.5815, 0.8471, 0.5831], ["O", 0.8987, 0.0297, 0.7736], ["Ti", 0.4268, 0.6197, 0.6008], ["Ti", 0.9613, 0.3837, 0.7687], ["O", 0.161, 0.8331, 0.8839], ["Si", 0.7924, 0.0914, 0.905], ["O", 0.4618, 0.6695, 0.4949], ["O", 0.3901, 0.4732, 0.5824], ["Ti", 0.5308, 0.8119, 0.494], ["Ti", 0.5736, 0.8351, 0.6743], ["O", 0.331, 0.3652, 0.8921], ["Si", 0.2073, 0.4995, 0.776], ["Ti", 0.7118, 0.2185, 0.8397], ["O", 0.5228, 0.8865, 0.5421], ["Si", 0.1956, 0.1299, 0.8484], ["O", 0.9652, 0.4241, 0.8182], ["O", 0.5133, 0.559, 0.6416], ["O", 0.8423, 0.4674, 0.7484], ["O", 0.5385, 0.8944, 0.6262], ["O", 0.141, 0.4457, 0.5459], ["Ti", 0.9836, 0.194, 0.6912], ["O", 0.6838, 0.3674, 0.8532], ["O", 0.0247, 0.304, 0.9562], ["O", 0.129, 0.2689, 0.689], ["Ti", 0.2414, 0.8422, 0.5425], ["O", 0.2057, 0.4641, 0.8211], ["Si", 0.0216, 0.8346, 0.6017], ["O", 0.5497, 0.7115, 0.5853], ["Ti", 0.6377, 0.6583, 0.7811], ["Si", 0.4693, 0.8729, 0.7605], ["O", 0.6901, 0.6074, 0.8264], ["O", 0.6381, 0.5249, 0.4549], ["O", 0.9316, 0.1979, 0.6413], ["O", 0.8606, 0.8742, 0.9883], ["O", 0.3621, 0.531, 0.9523], ["O", 0.2049, 0.5381, 0.685], ["O", 0.9416, 0.724, 0.6094], ["O", 0.7907, 0.0896, 0.8576], ["O", 0.1868, 0.1377, 0.5465], ["O", 0.0944, 0.8623, 0.6409], ["Ti", 0.8995, 0.5853, 0.6224], ["Si", 0.2858, 0.6492, 0.681], ["O", 0.5197, 0.7557, 0.9491], ["Si", 0.8365, 0.469, 0.701], ["O", 0.5877, 0.1596, 0.8166], ["O", 0.3246, 0.6895, 0.5558], ["O", 0.9089, 0.1388, 0.9223], ["O", 0.252, 0.7427, 0.4916], ["O", 0.2166, 0.7581, 0.701], ["Ti", 0.2725, 0.089, 0.5849], ["O", 0.6029, 0.5727, 0.9045], ["Si", 0.6646, 0.2758, 0.947], ["Ti", 0.7581, 0.4473, 0.5702], ["Ti", 0.4974, 0.2575, 0.6939], ["O", 0.1999, 0.3155, 0.4851], ["Si", 0.4383, 0.5115, 0.7329], ["O", 0.1043, 0.8168, 0.5645], ["O", 0.66, 0.3109, 0.4785], ["O", 0.8244, 0.1082, 0.5769], ["O", 0.0712, 0.5044, 0.4749], ["O", 0.6978, 0.0845, 0.7534], ["O", 0.747, 0.5464, 0.6151], ["O", 0.0329, 0.5087, 0.6349], ["O", 0.4942, 0.0035, 0.7707], ["O", 0.7197, 0.4237, 0.6827], ["O", 0.032, 0.0473, 0.6937], ["O", 0.7585, 0.9828, 0.9318], ["Ti", 0.0578, 0.4099, 0.5865], ["Si", 0.8354, 0.1481, 0.7599], ["Si", 0.6226, 0.6711, 0.9373], ["O", 0.1005, 0.0172, 0.9228], ["Ti", 0.2165, 0.1019, 0.4945], ["Ti", 0.4662, 0.3397, 0.5841], ["O", 0.6698, 0.7975, 0.4805], ["O", 0.2891, 0.5208, 0.4978], ["O", 0.7582, 0.4776, 0.5187], ["O", 0.3609, 0.152, 0.4797], ["O", 0.849, 0.5165, 0.8855], ["Si", 0.3341, 0.644, 0.5103], ["O", 0.5348, 0.3163, 0.6378], ["O", 0.5569, 0.7895, 0.783], ["O", 0.0927, 0.4307, 0.8883], ["O", 0.4841, 0.4132, 0.7044], ["Ti", 0.0564, 0.8964, 0.6912], ["O", 0.1896, 0.102, 0.6297], ["O", 0.0306, 0.8479, 0.8203], ["Si", 0.8069, 0.9847, 0.5979], ["O", 0.1724, 0.365, 0.6276], ["O", 0.3296, 0.4667, 0.7576], ["O", 0.3078, 0.9389, 0.5773], ["O", 0.3401, 0.8393, 0.7738], ["O", 0.699, 0.1972, 0.9089], ["O", 0.9329, 0.8524, 0.8876], ["Ti", 0.2143, 0.7773, 0.7546], ["Ti", 0.7047, 0.5121, 0.869], ["O", 0.787, 0.3142, 0.5955], ["O", 0.1133, 0.0978, 0.4558], ["O", 0.4425, 0.8916, 0.456], ["O", 0.7972, 0.2383, 0.7943], ["O", 0.933, 0.9342, 0.5934], ["O", 0.3799, 0.322, 0.982], ["Ti", 0.1035, 0.4262, 0.6755], ["O", 0.2616, 0.2339, 0.8284], ["Ti", 0.245, 0.2323, 0.6483], ["O", 0.4879, 0.2727, 0.5364], ["Ti", 0.9908, 0.5122, 0.8636], ["Si", 0.5721, 0.1167, 0.7719], ["O", 0.438, 0.3549, 0.4518], ["O", 0.6047, 0.4287, 0.5826], ["O", 0.8635, 0.5965, 0.6818], ["Ti", 0.7877, 0.7451, 0.7014], ["O", 0.7136, 0.8952, 0.5809], ["Si", 0.8842, 0.2179, 0.597], ["O", 0.964, 0.2308, 0.7512], ["O", 0.3498, 0.2219, 0.6023], ["O", 0.1018, 0.4406, 0.751], ["Ti", 0.717, 0.0559, 0.6902], ["Ti", 0.497, 0.2413, 0.4833], ["O", 0.5626, 0.3576, 0.9329], ["Si", 0.1718, 0.4434, 0.4988], ["O", 0.0334, 0.6602, 0.8594], ["O", 0.517, 0.2156, 0.7453], ["O", 0.7674, 0.352, 0.963], ["O", 0.3238, 0.6782, 0.6369], ["O", 0.1275, 0.1407, 0.9831], ["O", 0.994, 0.2743, 0.575], ["O", 0.1874, 0.6379, 0.7727], ["O", 0.2937, 0.9286, 0.9416], ["O", 0.3934, 0.6247, 0.7095], ["O", 0.9239, 0.8289, 0.6963], ["O", 0.2307, 0.9508, 0.5036], ["Ti", 0.2117, 0.3564, 0.8608], ["O", 0.5793, 0.1247, 0.4532], ["O", 0.9707, 0.7245, 0.9528], ["Ti", 0.4137, 0.4001, 0.9355], ["O", 0.9477, 0.3879, 0.6905], ["O", 0.9203, 0.4967, 0.5765], ["O", 0.356, 0.2134, 0.6841], ["O", 0.6151, 0.183, 0.9794], ["O", 0.1105, 0.0735, 0.8157], ["O", 0.1081, 0.8948, 0.7476], ["O", 0.9019, 0.919, 0.456], ["O", 0.7386, 0.7344, 0.9247], ["O", 0.8288, 0.1579, 0.7097], ["O", 0.8394, 0.4075, 0.4496], ["Si", 0.0398, 0.7963, 0.8654], ["Si", 0.7243, 0.436, 0.475], ["Ti", 0.6181, 0.4535, 0.6408], ["O", 0.1268, 0.2105, 0.8808], ["O", 0.7765, 0.014, 0.6431], ["Ti", 0.0556, 0.1732, 0.9303], ["O", 0.6386, 0.6146, 0.982], ["O", 0.7593, 0.6989, 0.7489], ["O", 0.6955, 0.8964, 0.7015], ["O", 0.2629, 0.0293, 0.8704], ["Si", 0.2077, 0.9484, 0.9056], ["O", 0.4702, 0.8544, 0.7131], ["Ti", 0.8629, 0.8203, 0.9346], ["O", 0.593, 0.1276, 0.6794], ["O", 0.5422, 0.5551, 0.7603], ["O", 0.6598, 0.7095, 0.6725], ["Ti", 0.0308, 0.97, 0.79]]}, "definitions": "The barrier for holes is the channel's valence edge less the insulator's, and that for electrons is the insulator's conduction edge less the channel's. By our own rule, the glass's valence edge passes over one filled level for every 20 anions, which in oxides usually puts it 0.2 to 0.7 eV under the highest, and with nitrogen can put it further. Its conduction edge passes over up to as many empty levels that are spread over fewer than ten atoms.", "run_times": ["r²SCAN and HSE06 on the channel's crystal in our DFT code (8 atoms): 279 s on 16 vCPUs (AMD EPYC).", "melt, quench and vibrations of the glass with PET-MAD, 6 runs (105 atoms): 3,016 to 3,149 s each on 4 vCPUs (AMD EPYC).", "r²SCAN relaxation of the glass in our DFT code, 6 runs (105 atoms): 225 to 812 s each on 16 vCPUs (AMD EPYC, Intel Xeon).", "levels of the glass in our DFT code, once with HSE06 and twice with dielectric-dependent PBE0, 6 runs (105 atoms): 251 to 456 s each on 16 vCPUs (AMD EPYC, Intel Xeon).", "melt and quench of the insulator on the channel with PET-MAD, 10 runs (250 atoms): 1,207 to 1,949 s each on 16 vCPUs (AMD EPYC).", "r²SCAN relaxation of the stack in our DFT code, 10 runs (250 atoms): 204 to 811 s each on 16 vCPUs (AMD EPYC, Intel Xeon)."]}